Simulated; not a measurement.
{"formula": "Ta4FeGe3", "space_group": "I4/mcm", "property": "plasma frequency and Fermi velocity", "method": {"name": "r²SCAN", "program": "The DFT code and BoltzTraP2 26.3.1", "known_error": "In our tests on 28 metals, its plasma frequencies missed the measured ones by 13% in the median and were mostly too high, most of all in the magnets Fe and FeSn, at 1.7 and 2.6 times the measured."}, "notes": ["BoltzTraP2 interpolated the bands from 1380 irreducible k-points. The sums over the Fermi surface are at 300 K, without spin–orbit coupling. The plasma frequency is Drude's, unscreened. All electrons are taken to have one mean free path λ, which isn't calculated. Correlations that make electrons heavier are left out.", "These are the figures of the magnetic order that is given, and can change much with that order.", "The remaining notes are on the crystal's structure and ground state.", "r²SCAN puts the magnetic metals Cr, Fe and Co too low in energy beside many of their compounds, so one that has been made can seem unstable, most of all where that element is among its competing phases.", "r²SCAN can give a metal moments that are too large, or that the real one lacks, and can choose the wrong order."], "caution": "The crystal's structure or ground state is in some doubt; see the notes after the results.", "values": {"plasma_frequency_eV": 2.46, "rms_fermi_velocity_1e5_m_per_s": 2.95, "resistivity_times_mean_free_path_1e-16_ohm_m2": 26.1, "lowest_plasma_frequency_eV": 2.21, "highest_plasma_frequency_eV": 2.9, "resistivity_times_mean_free_path_along_best_axis_1e-16_ohm_m2": 21.2, "resistivity_times_mean_free_path_along_worst_axis_1e-16_ohm_m2": 29.5, "spin_polarisation_of_current_percent": -13}, "structure": {"cell": {"a": 10.07, "c": 4.959}, "sites": [["Ta", "16k", 0.0808, 0.2203, 0], ["Fe", "4b", 0, 0.5, 0.25], ["Ge", "4a", 0, 0, 0.25], ["Ge", "8h", 0.1572, 0.6572, 0]], "relaxed_in": "r²SCAN", "starting_structure": "a calculated one from the Alexandria database"}, "ground_state": {"method": "r²SCAN", "program": "dft", "energy_above_hull_meV_per_atom": 41, "magnetic_order": "ferromagnetic", "kind_of_order_is_decided_in_this_method": false}, "notes_on_the_results": {"notes": ["The plasma frequency is 2.21 eV in the ab plane and 2.90 along c, with a root mean square of 2.46.", "The resistivity times λ is 29.5 × 10⁻¹⁶ Ω m² in the ab plane and 21.2 along c, with a harmonic mean of 26.1.", "The mean plasma frequency is 1.63 eV for the majority spin and 1.85 eV for the minority spin, which add in squares. In these sums the two spins have 0.17 and 0.25 states per eV and atom, with root-mean-square velocities of 3.03 and 2.90 × 10⁵ m/s. With one relaxation time, the current's spin polarisation is 13%, in favour of the minority spin.", "The remaining notes are on the crystal's structure and ground state.", "The magnetic order is undecided, since the lowest states are too close to rank with confidence."]}, "run_times": {"this_property": ["r²SCAN single point with band energies, 12 runs (16 atoms, 384 k-points, spin-polarised): from 18 s (bands at 42 k-points) to 1.8 min (bands at 320 k-points) on 16 vCPUs, summing to 11 min.", "BoltzTraP2, band interpolation and Boltzmann transport, 5 runs (16 atoms, 16 bands): from 5 s (42 irreducible k-points) to 19 s (1,380 irreducible k-points) on 4 vCPUs (Intel Xeon), summing to 42 s.", "Together these used 3.0 vCPU-hours."]}}